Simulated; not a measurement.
{"defect": "interstitial O", "place": "4.7 Å into the amorphous InGaZnO₄ from interface 1, amorphous InGaZnO₄ under amorphous SiO₂", "stack": "amorphous SiO₂ on amorphous InGaZnO₄", "series": ["interstitial O in a stack of amorphous SiO₂ on amorphous InGaZnO₄, by its depth at interface 1, amorphous InGaZnO₄ under amorphous SiO₂"], "model": "The clean cell has 245 atoms and is 11.0 × 11.0 Å in the plane. It repeats 14 Å of amorphous InGaZnO₄ and 12 Å of amorphous SiO₂, with no vacuum. The periodic stack has 14 Å of amorphous InGaZnO₄ and 12 Å of amorphous SiO₂, with two abrupt interfaces and no hydrogen. Both glasses were melted and quenched together, with walls to keep their cations from mixing, on the learned potential NEP89, and then annealed on the learned potential PET-MAD, while a restraint kept the layers from polarising along the normal. This one was chosen from 8 that r²SCAN relaxed, by their energies, gaps, built-in fields and odd coordinations. r²SCAN aged it by keeping whichever of 644 local disturbances lowered it, and relaxed its atoms and its period at a fixed area. The disorder of so small a cell leaves a built-in field of about 0.6 V/nm in the amorphous SiO₂, in r²SCAN. It is one model of many possible local structures.", "method": "Plane-wave PAW DFT in our DFT code, with waves that fade out about a cutoff of 510 eV and end at 561, the one k-point (¼, ¼, ¼) and 0.01 eV of Gaussian smearing. The meta-GGA r²SCAN and the screened hybrid HSE06 each relaxed all the atoms, at a fixed lattice. The learned potential PET-MAD, which knows no charge, relaxed 78 starts near this site and proposed 32 forms. Rough neutral single points, and then the relaxed states' orbitals, suggested which charges could be stable with the Fermi level between about -0.2 and 2.9 eV on HSE06's scale below. No charge past ±4 was tried, nor past ±2 in a cell that differs from the clean one only by an O atom or an added H. r²SCAN relaxed the likeliest forms, and some that were built by rule, with the charge +2, +1, 0, −1 or −2. In each charge that it held, it also relaxed any new form among the lowest two that another learned potential found from those forms and 32 or more distortions. That search had two rounds, whose starts and forms are counted together, repeats included. The second had more and other distortions, and handed up to twice as many forms to r²SCAN. HSE06 relaxed the lowest of them and further starts, with the charge +2, +1, 0, −1 or −2. Each charge's lowest state was then solved again, in every functional, with a free spin and a search for lower electronic states. A charge counts only if it stays at the defect. Its periodic images are removed by this study's own solution of Komsa and Pasquarello's model, with a Gaussian charge and a fitted dipole between layers of calculated permittivity, lined up at the far atoms. As a check, HSE06 relaxed each state again in a cell of twice the area, without that search. A layer's band edges are calculated apart, in the same functional on a k-mesh, and lined up by the potential at its inner atoms. They are the bulk material's, and lack a thin layer's confinement, though a monolayer's are those of the lone sheet. A crystal's have r²SCAN's shift from spin–orbit coupling, which nothing else has, and a glass's lie in the tails of its bands. No energy has vibrations or temperature.", "known_errors": "Against 10 measured levels of dangling bonds at Si and SiC under SiO₂, HSE06 was 0.58 eV off on average (28% of the gap). That failed our check, as it did no better between like cases than predicting no change. On Si its +1/0 levels were on average 0.31 eV too low (28%), and its 0/−1 levels 0.13 eV too high (12%). On SiC those of a C adatom over a second-layer C, which may not be the measured centre, were 2.01 eV too high (62%). Against 46 measured levels of main-group defects in bulk crystals, placed in the middle of such stacks' channels, HSE06 gave a value for 43, and was 0.13 eV off on average (7% of the gap). That missed our marks, but beat predicting no change between like cases. Against 24 measured levels of transition metals placed likewise, HSE06 was 0.18 eV off on average (13% of the gap). That passed our check. Against 9 measured levels in insulators, which are less surely assigned, HSE06 gave a value for 7, and was 0.54 eV off on average (8% of the insulator's calculated gap), mostly too low. That missed our marks, but beat predicting no change between like cases. Against 36 measured valence offsets at insulators, HSE06 was 0.73 eV off on average (36% of their size), mostly too low. That missed our marks, but beat predicting no change between like cases. HSE06's isotropic hyperfine couplings were a median of 22% from 9 measured ones. That missed our marks, but beat predicting no change between like cases. This stack's HSE06 barrier for holes from amorphous InGaZnO₄ into amorphous SiO₂, as a mean over its interfaces, is 0.81 eV (51%) under one laboratory's measurement. A 4×4 k-mesh moved r²SCAN's formation energies of seven defects by up to 0.03 eV (about 1%) in a stack on Si that is 12 Å wide, and a Si vacancy's by 0.18 eV (about 5%) in one of 11 Å. The search for forms had one round unless the method says two, and it can miss a lower one, above all in a glass. After one round, a harder search put some charge over 0.1 eV lower in r²SCAN in 18 of 70 random defects, by 0.55 eV on average (19% of those formation energies) and up to 1.3. After two, a third round did so in 8 of 50 others, by 0.47 eV on average (23% of those formation energies) and up to 1.0. A state with fewer than two unpaired electrons had our DFT code's light search for lower electronic states, and its standard one lowered none of 180 such states. In 139 defects, VASP's r²SCAN levels on the same structures differed by 0.02 eV on average (0.8% of the first layer's HSE06 gap).", "notes": ["In HSE06 these atoms have left their sites in the clean stack, by up to 1.9 Å: in charge −1 and −2, O128. The energies and levels of such a charge include that rearrangement.", "In charge +1 and −2 the atoms ended in different forms in HSE06 and r²SCAN, so part of their difference is one of structure.", "In HSE06's charge 0 the added atom has displaced one of the stack's own, which leaves O231 as the interstitial. ", "A cell of twice the area moves HSE06's energy of charge −1 by +0.18 eV and −2 by +0.46 eV, so the values aren't converged to better than that.", "In a cell of twice the area, charge −2 relaxed to other bonds, which is part of its change there.", "A level within about 1 eV of an edge of amorphous InGaZnO₄ may be that of a carrier which the glass traps by itself, beside the defect.", "In charge +2 it lies 6.3 Å into the amorphous InGaZnO₄ from interface 1, amorphous InGaZnO₄ under amorphous SiO₂.", "In charge +1 it lies 6.6 Å into the amorphous InGaZnO₄ from interface 2, amorphous InGaZnO₄ over amorphous SiO₂."], "conventions": "Edges, levels and orbitals count from each functional's own valence edge of amorphous InGaZnO₄, where that layer comes nearest to the defect. A formation energy has the Fermi level there, and exchanges atoms with O₂ molecules. Atoms keep their numbers in the clean stack. The near atoms' places count from the defect's centre, with z across the layers. Each is at its periodic image nearest that, so a bond may cross the cell's edge. An IAO charge is an atom's charge in our DFT code's intrinsic atomic orbitals. A distortion includes any shift of whole layers against each other, which so small a cell can exaggerate.", "band_edges_eV": {"HSE06": {"amorphous InGaZnO₄": {"valence": 0.0, "conduction": 2.62}, "amorphous SiO₂": {"valence": -0.36, "conduction": 7.12}}, "HISS": {"amorphous InGaZnO₄": {"valence": 0.0, "conduction": 3.55}, "amorphous SiO₂": {"valence": -0.48, "conduction": 8.07}}, "TASK": {"amorphous InGaZnO₄": {"valence": 0.0, "conduction": 2.47}, "amorphous SiO₂": {"valence": -0.55, "conduction": 7.95}}, "r²SCAN": {"amorphous InGaZnO₄": {"valence": 0.0, "conduction": 1.51}, "amorphous SiO₂": {"valence": -0.35, "conduction": 6.01}}}, "lowest held charges as the Fermi level rises through the gap of amorphous InGaZnO₄": {"HSE06": ["+2", "0", "−2"], "HISS": ["+2", "0", "−2"], "TASK": ["0", "−2"], "r²SCAN": ["+2", "0", "−2"]}, "charge_transition_levels": [{"charges": "+2/+1", "eV": {"HSE06": 1.17, "HISS": 1.53, "TASK": -0.06, "r²SCAN": 0.13}, "against amorphous InGaZnO₄": {"in the gap": ["HSE06", "HISS", "r²SCAN"], "under the valence edge": ["TASK"]}, "in_HSE06": {"both_charges_can_be_the_lowest": false, "mass_weighted_distortion_angstrom_root_u": 17.8, "note": "The two charges differ in their bonds, so the distortion and any relaxation energy include that rebonding, which may have a barrier.", "from the edges of amorphous InGaZnO₄, eV": {"over_valence": 1.17, "under_conduction": 1.46}, "from the edges of amorphous SiO₂, eV": {"over_valence": 1.52, "under_conduction": 5.95}, "eV in a cell of twice the area": 1.03}}, {"charges": "+2/0", "eV": {"HSE06": 1.02, "HISS": 1.37, "TASK": -0.06, "r²SCAN": 0.1}, "against amorphous InGaZnO₄": {"in the gap": ["HSE06", "HISS", "r²SCAN"], "under the valence edge": ["TASK"]}, "in_HSE06": {"both_charges_can_be_the_lowest": true, "mass_weighted_distortion_angstrom_root_u": 20.7, "note": "The two charges differ in their bonds, so the distortion and any relaxation energy include that rebonding, which may have a barrier.", "from the edges of amorphous InGaZnO₄, eV": {"over_valence": 1.02, "under_conduction": 1.61}, "from the edges of amorphous SiO₂, eV": {"over_valence": 1.37, "under_conduction": 6.1}, "eV in a cell of twice the area": 0.97}}, {"charges": "+1/0", "eV": {"HSE06": 0.86, "HISS": 1.2, "TASK": -0.06, "r²SCAN": 0.07}, "against amorphous InGaZnO₄": {"in the gap": ["HSE06", "HISS", "r²SCAN"], "under the valence edge": ["TASK"]}, "in_HSE06": {"both_charges_can_be_the_lowest": false, "mass_weighted_distortion_angstrom_root_u": 18.4, "note": "The two charges differ in their bonds, so the distortion and any relaxation energy include that rebonding, which may have a barrier.", "from the edges of amorphous InGaZnO₄, eV": {"over_valence": 0.86, "under_conduction": 1.76}, "from the edges of amorphous SiO₂, eV": {"over_valence": 1.22, "under_conduction": 6.26}, "at the fixed atoms of charge +1": {"vertical_level_eV": 2.97, "relaxation_energy_eV": 2.11}, "eV in a cell of twice the area": 0.91}}, {"charges": "0/−1", "eV": {"HSE06": 2.57, "HISS": 3.23, "TASK": 1.38, "r²SCAN": 1.28}, "against amorphous InGaZnO₄": {"in the gap": ["HSE06", "HISS", "TASK", "r²SCAN"]}, "in_HSE06": {"both_charges_can_be_the_lowest": false, "mass_weighted_distortion_angstrom_root_u": 17.9, "note": "The two charges differ in their bonds, so the distortion and any relaxation energy include that rebonding, which may have a barrier.", "from the edges of amorphous InGaZnO₄, eV": {"over_valence": 2.57, "under_conduction": 0.06}, "from the edges of amorphous SiO₂, eV": {"over_valence": 2.92, "under_conduction": 4.55}, "eV in a cell of twice the area": 2.73}}, {"charges": "0/−2", "eV": {"HSE06": 1.94, "HISS": 2.5, "TASK": 0.95, "r²SCAN": 0.92}, "against amorphous InGaZnO₄": {"in the gap": ["HSE06", "HISS", "TASK", "r²SCAN"]}, "in_HSE06": {"both_charges_can_be_the_lowest": true, "mass_weighted_distortion_angstrom_root_u": 22.5, "note": "The two charges differ in their bonds, so the distortion and any relaxation energy include that rebonding, which may have a barrier.", "from the edges of amorphous InGaZnO₄, eV": {"over_valence": 1.94, "under_conduction": 0.69}, "from the edges of amorphous SiO₂, eV": {"over_valence": 2.29, "under_conduction": 5.18}, "eV in a cell of twice the area": 2.16}}, {"charges": "−1/−2", "eV": {"HSE06": 1.31, "HISS": 1.78, "TASK": 0.51, "r²SCAN": 0.55}, "against amorphous InGaZnO₄": {"in the gap": ["HSE06", "HISS", "TASK", "r²SCAN"]}, "in_HSE06": {"both_charges_can_be_the_lowest": false, "mass_weighted_distortion_angstrom_root_u": 8.0, "note": "The two charges differ in their bonds, so the distortion and any relaxation energy include that rebonding, which may have a barrier.", "note_on_the_distortion": "Its largest move is Zn49's, about 5 Å from the defect, and may be a rearrangement of the stack's own. The atoms within 5 Å of the defect give 4.5 Å√u.", "from the edges of amorphous InGaZnO₄, eV": {"over_valence": 1.31, "under_conduction": 1.32}, "from the edges of amorphous SiO₂, eV": {"over_valence": 1.66, "under_conduction": 5.81}, "at the fixed atoms of charge −1": {"vertical_level_eV": 3.07, "relaxation_energy_eV": 1.76}, "at the fixed atoms of charge −2": {"vertical_level_eV": 0.2, "relaxation_energy_eV": 1.11}, "eV in a cell of twice the area": 1.59}}], "U = E(q+1) + E(q−1) − 2E(q), in eV, by q": {"+1": {"HSE06": -0.31, "HISS": -0.34, "TASK": 0.01, "r²SCAN": -0.06}, "0": {"HSE06": 1.7, "HISS": 2.03, "TASK": 1.43, "r²SCAN": 1.21}, "−1": {"HSE06": -1.26, "HISS": -1.45, "TASK": -0.87, "r²SCAN": -0.73}}, "charge_states": [{"charge": "+2", "formation_energy_eV": {"HSE06": -0.96, "HISS": -1.75, "r²SCAN": 0.68}, "in_HSE06": {"net_spin_moment_mu_B": 0, "atoms": [{"atom": "O246", "bonds_angstrom": {"O231": 1.419, "Ga16": 2.023, "In27": 2.438}, "bond_angles_degrees": [98.0, 102.2, 138.4], "iao_charge": -0.42}, {"atom": "Ga7", "bonds_angstrom": {"O208": 1.816, "O214": 1.848, "O189": 1.863, "O69": 1.876}, "bond_angles_degrees": [103.5, 104.0, 106.6, 110.4, 112.0, 120.2], "iao_charge": 1.07, "iao_charge_in_the_clean_stack": 1.09}, {"atom": "O68", "bonds_angstrom": {"Ga16": 1.891, "Zn60": 2.101, "In38": 2.167, "In40": 2.17}, "bond_angles_degrees": [91.6, 101.0, 106.9, 108.0, 112.7, 130.7], "iao_charge": -0.9, "iao_charge_in_the_clean_stack": -0.93}, {"atom": "Ga16", "bonds_angstrom": {"O62": 1.774, "O214": 1.824, "O68": 1.891, "O246": 2.023}, "bond_angles_degrees": [91.2, 98.0, 98.2, 104.8, 130.6, 140.5], "iao_charge": 1.01, "iao_charge_in_the_clean_stack": 0.98}, {"atom": "O128", "bonds_angstrom": {"O231": 1.412, "In37": 2.183, "In32": 2.448}, "bond_angles_degrees": [89.5, 109.8, 121.5], "iao_charge": -0.4, "iao_charge_in_the_clean_stack": -0.82}, {"atom": "O231", "bonds_angstrom": {"O128": 1.412, "O246": 1.419, "Ga9": 2.298}, "bond_angles_degrees": [110.0, 112.5, 121.7], "iao_charge": -0.01, "iao_charge_in_the_clean_stack": -0.96}, {"atom": "In27", "bonds_angstrom": {"O89": 2.141, "O192": 2.217, "O232": 2.225, "O121": 2.286, "O221": 2.353, "O225": 2.358, "O246": 2.438}, "iao_charge": 1.18, "iao_charge_in_the_clean_stack": 1.17}, {"atom": "Zn48", "bonds_angstrom": {"O78": 1.912, "O214": 1.966, "O125": 1.974, "O114": 2.166}, "bond_angles_degrees": [79.6, 100.9, 105.2, 109.6, 113.9, 141.3], "iao_charge": 1.52, "iao_charge_in_the_clean_stack": 1.51}], "new_bonds_angstrom": {"Ga9–O231": 2.3, "Ga16–O68": 1.89, "Ga16–O246": 2.02, "In27–O246": 2.44, "Zn48–O114": 2.17, "O128–O231": 1.41, "O231–O246": 1.42}, "broken_bonds_angstrom": {"Ga7–O68": 2.9, "Ga16–O128": 2.69, "Ga16–O231": 2.71, "In27–O231": 2.99, "Zn48–O231": 3.64, "Zn50–O114": 2.48, "Zn60–O62": 2.99}, "largest_move_of_a_host_atom_angstrom": {"within 5 Å": 1.52, "beyond": 0.39}, "included_correction_for_periodic_images_eV": 0.14, "near_atoms_angstrom": {"O246": [-0.12, -0.2, 0.38], "O231": [-1.13, 0.04, 1.36], "In27": [-0.31, 1.9, -0.83], "Ga16": [-0.34, -2.18, 0.03], "O125": [1.91, -0.58, -1.34], "Zn48": [2.25, -1.05, 0.55], "O225": [-1.93, 0.5, -1.82], "O128": [-1.13, -1.0, 2.31], "O214": [1.11, -2.57, 1.07], "O221": [0.25, 2.78, 1.28], "O192": [1.85, 2.4, -0.82], "O62": [-2.09, -2.45, -0.02], "Zn58": [2.14, 2.14, 1.18], "O121": [-2.11, 2.47, 0.46], "O232": [0.34, 1.49, -2.92], "O78": [3.13, 0.48, 1.29], "Zn47": [-0.76, -0.06, -3.34], "Ga9": [-1.42, 2.11, 2.3], "O68": [0.13, -3.22, -1.48], "In38": [1.76, -2.23, -2.5], "In37": [0.26, -0.53, 3.92], "O89": [-0.92, 3.83, -1.53], "Zn60": [-1.42, -2.98, -2.89], "In32": [-3.55, -0.7, 2.59], "Ga7": [2.1, -4.02, 0.48], "O189": [2.92, -3.41, -1.07], "O114": [4.22, -1.87, 0.91], "O69": [1.24, 5.37, 0.04], "In40": [0.14, -5.37, -1.77], "O208": [3.34, -4.53, 1.7]}}, "change of HSE06's formation energy in a cell of twice the area, eV": 0.1, "higher_forms_without_the_electronic_search": {"r²SCAN": [{"eV_higher": 0.28, "net_spin_moment_mu_B": 0, "new_bonds_angstrom": {"Ga16–O68": 1.96, "Ga16–O246": 2.05, "In27–O246": 2.35, "Zn48–O70": 2.12, "Zn48–O246": 2.28, "O125–O246": 1.48, "O128–O231": 1.5}, "broken_bonds_angstrom": {"Ga7–O68": 2.81, "Ga16–O128": 2.7, "In27–O231": 3.25, "Zn48–O125": 2.86, "Zn50–O78": 2.44, "Zn60–O62": 2.95}}, {"eV_higher": 0.33, "net_spin_moment_mu_B": 0, "new_bonds_angstrom": {"Ga4–O231": 2.03, "Ga16–O246": 1.95, "In27–O246": 2.33, "In38–O115": 2.3, "Zn45–O140": 2.08, "Zn48–O114": 2.01, "O125–O246": 1.49, "O225–O231": 1.46}, "broken_bonds_angstrom": {"Ga4–O79": 2.65, "Ga13–O74": 2.61, "Ga16–O231": 3.01, "In27–O225": 3.17, "In29–O115": 3.14, "Zn48–O231": 4.99, "Zn50–O114": 2.61}}, {"eV_higher": 0.51, "net_spin_moment_mu_B": 0, "new_bonds_angstrom": {"Ga16–O68": 1.85, "In27–O246": 2.42, "Zn48–O246": 2.21, "O128–O231": 1.47, "O231–O246": 1.43}, "broken_bonds_angstrom": {"Ga7–O68": 2.92, "Ga16–O128": 2.76, "In27–O231": 3.23, "Zn48–O231": 2.87, "Zn60–O62": 2.99}}, {"eV_higher": 0.55, "net_spin_moment_mu_B": 0, "new_bonds_angstrom": {"Ga16–O246": 2.0, "In27–O246": 2.24, "Zn48–O114": 2.1, "Zn54–O108": 2.19, "O231–O246": 1.4}, "broken_bonds_angstrom": {"Ga16–O231": 2.58, "In27–O231": 3.0, "Zn50–O114": 2.55, "Zn54–O61": 2.67}}]}}, {"charge": "+1", "formation_energy_eV": {"HSE06": 0.21, "HISS": -0.22, "r²SCAN": 0.81}, "in_HSE06": {"net_spin_moment_mu_B": 1, "atoms": [{"atom": "O246", "bonds_angstrom": {"O231": 1.298, "Ga16": 1.961}, "bond_angles_degrees": [107.5], "iao_charge": -0.19}, {"atom": "O231", "bonds_angstrom": {"O246": 1.298, "In27": 2.175}, "bond_angles_degrees": [108.7], "iao_charge": -0.24, "iao_charge_in_the_clean_stack": -0.96}, {"atom": "Ga16", "bonds_angstrom": {"O62": 1.841, "O214": 1.869, "O128": 1.894, "O246": 1.961, "O68": 2.294}, "iao_charge": 1.04, "iao_charge_in_the_clean_stack": 0.98}, {"atom": "In27", "bonds_angstrom": {"O89": 2.067, "O192": 2.149, "O232": 2.174, "O231": 2.175, "O221": 2.186, "O121": 2.282}, "iao_charge": 1.18, "iao_charge_in_the_clean_stack": 1.17}, {"atom": "O225", "bonds_angstrom": {"Zn47": 1.953, "Zn45": 1.98, "In35": 2.1}, "bond_angles_degrees": [96.4, 111.8, 120.1], "iao_charge": -1.16, "iao_charge_in_the_clean_stack": -1.12}, {"atom": "Zn48", "bonds_angstrom": {"O78": 1.931, "O214": 1.95, "O125": 1.967, "O114": 2.169}, "bond_angles_degrees": [80.2, 100.1, 101.1, 103.7, 117.2, 140.3], "iao_charge": 1.51, "iao_charge_in_the_clean_stack": 1.51}, {"atom": "Zn54", "bonds_angstrom": {"O62": 1.95, "O205": 2.005, "O108": 2.13, "O224": 2.142}, "bond_angles_degrees": [81.8, 96.6, 105.3, 105.5, 123.8, 140.4], "iao_charge": 1.52, "iao_charge_in_the_clean_stack": 1.52}, {"atom": "O61", "bonds_angstrom": {"Ga11": 1.828, "Ga14": 1.84, "Zn49": 2.236}, "bond_angles_degrees": [89.9, 124.0, 128.3], "iao_charge": -0.9, "iao_charge_in_the_clean_stack": -0.92}], "new_bonds_angstrom": {"Ga16–O68": 2.29, "Ga16–O246": 1.96, "Zn48–O114": 2.17, "Zn49–O61": 2.24, "Zn54–O108": 2.13, "O231–O246": 1.3}, "broken_bonds_angstrom": {"Ga16–O231": 2.66, "In27–O225": 3.07, "Zn48–O231": 2.62, "Zn54–O61": 2.84}, "largest_move_of_a_host_atom_angstrom": {"within 5 Å": 0.69, "beyond": 0.27}, "hirshfeld_spins": {"O246": 0.49, "O231": 0.43}, "hyperfine_couplings_MHz": [{"atom": "O246", "isotope": "O-17", "isotropic": -50.1, "principal_values": [-235.7, 40.6, 44.7]}, {"atom": "O231", "isotope": "O-17", "isotropic": -42.2, "principal_values": [-205.6, 37.0, 42.0]}, {"atom": "In27", "isotope": "In-115", "isotropic": -55.7, "principal_values": [-57.9, -55.4, -53.8]}, {"atom": "Ga16", "isotope": "Ga-69", "isotropic": -33.3, "principal_values": [-35.1, -33.3, -31.5]}], "localised_orbitals": [{"eV": 2.28, "spin": "down", "filling": 0.0, "share_on_the_near_atoms": 0.95, "largest_shares": {"O246": 0.46, "O231": 0.41}}], "included_correction_for_periodic_images_eV": 0.05, "near_atoms_angstrom": {"O231": [0.08, 0.41, 0.3], "O246": [-0.3, -0.55, -0.5], "Ga16": [-0.65, -2.13, 0.6], "In27": [-0.07, 2.3, -0.76], "Zn48": [2.3, -0.94, 0.64], "O125": [2.36, -0.5, -1.28], "O128": [-1.24, -1.32, 2.21], "O214": [1.11, -2.37, 1.19], "O225": [-2.28, 0.51, -1.93], "O232": [0.33, 1.56, -2.77], "O221": [0.38, 2.94, 1.27], "O121": [-2.0, 2.5, 0.44], "Zn47": [-0.86, 0.01, -3.17], "O62": [-2.19, -2.56, -0.31], "O192": [2.06, 2.58, -0.82], "Ga9": [-1.4, 2.14, 2.26], "O68": [0.22, -3.23, -1.21], "Zn58": [2.29, 2.31, 1.21], "O78": [3.2, 0.61, 1.36], "Zn45": [-3.26, -1.07, -1.26], "O89": [-0.93, 4.0, -1.56], "O114": [4.28, -1.77, 0.94], "In35": [-3.23, 1.89, -3.2], "Zn54": [-3.06, -3.83, 0.89], "O205": [-3.85, -2.72, 2.36], "O224": [-1.67, -5.43, 0.6], "O61": [-1.96, -4.41, 3.44], "Ga14": [-0.26, -4.58, 4.12], "O108": [-5.09, -3.9, 0.26], "Zn49": [-3.23, 4.87, 2.79], "Ga11": [-3.42, -3.64, 4.23]}}, "change of HSE06's formation energy in a cell of twice the area, eV": -0.03, "higher_forms_without_the_electronic_search": {"r²SCAN": [{"eV_higher": 0.07, "net_spin_moment_mu_B": 1, "new_bonds_angstrom": {"Ga16–O68": 2.17, "Ga16–O246": 1.96, "Zn48–O114": 2.21, "Zn49–O61": 2.21, "Zn54–O108": 2.14, "O231–O246": 1.33}, "broken_bonds_angstrom": {"Ga16–O231": 2.66, "In27–O225": 3.06, "Zn48–O231": 2.47, "Zn54–O61": 2.81}}, {"eV_higher": 0.24, "net_spin_moment_mu_B": 1, "new_bonds_angstrom": {"Ga16–O246": 2.0, "Zn48–O114": 2.25, "Zn49–O61": 2.14, "Zn54–O108": 2.14, "O231–O246": 1.33}, "broken_bonds_angstrom": {"Ga16–O231": 2.67, "Zn44–O89": 2.63, "Zn54–O61": 2.78}}, {"eV_higher": 0.28, "net_spin_moment_mu_B": 1, "new_bonds_angstrom": {"Ga9–O231": 2.14, "Ga16–O68": 1.92, "Ga16–O246": 1.87, "In27–O246": 2.16, "Zn48–O246": 1.99, "O128–O231": 1.38}, "broken_bonds_angstrom": {"Ga7–O68": 2.83, "Ga16–O128": 2.8, "Ga16–O231": 2.71, "In27–O231": 3.09, "Zn48–O231": 3.48, "Zn60–O62": 2.97}}, {"eV_higher": 0.53, "net_spin_moment_mu_B": 1, "new_bonds_angstrom": {"Ga4–O246": 1.91, "In31–O125": 2.49, "Zn45–O246": 1.95, "Zn54–O108": 2.24, "O237–O246": 1.35}, "broken_bonds_angstrom": {"Ga4–O237": 2.74, "In31–O237": 2.74, "Zn45–O237": 2.75, "Zn54–O61": 2.73}}]}}, {"charge": "0", "formation_energy_eV": {"HSE06": 1.07, "HISS": 0.98, "r²SCAN": 0.88}, "in_HSE06": {"net_spin_moment_mu_B": 0, "atoms": [{"atom": "O246", "bonds_angstrom": {"Ga16": 1.809, "Zn48": 1.94, "In27": 2.084}, "bond_angles_degrees": [102.5, 111.9, 144.7], "iao_charge": -0.95}, {"atom": "Ga16", "bonds_angstrom": {"O246": 1.809, "O62": 1.821, "O128": 1.827, "O214": 1.959}, "bond_angles_degrees": [96.2, 102.7, 107.3, 108.8, 112.4, 125.1], "iao_charge": 1.0, "iao_charge_in_the_clean_stack": 0.98}, {"atom": "O231", "bonds_angstrom": {"O214": 1.451, "Zn48": 2.024, "In37": 2.244}, "bond_angles_degrees": [99.0, 113.1, 114.5], "iao_charge": -0.56, "iao_charge_in_the_clean_stack": -0.96}, {"atom": "In27", "bonds_angstrom": {"O246": 2.084, "O89": 2.141, "O192": 2.241, "O232": 2.243, "O121": 2.256, "O221": 2.291}, "iao_charge": 1.17, "iao_charge_in_the_clean_stack": 1.17}, {"atom": "Zn48", "bonds_angstrom": {"O78": 1.904, "O246": 1.94, "O125": 1.951, "O231": 2.024}, "bond_angles_degrees": [94.1, 95.3, 99.9, 105.4, 131.4, 136.0], "iao_charge": 1.51, "iao_charge_in_the_clean_stack": 1.51}, {"atom": "O214", "bonds_angstrom": {"O231": 1.451, "Ga7": 1.931, "Ga16": 1.959}, "bond_angles_degrees": [98.1, 111.2, 135.1], "iao_charge": -0.41, "iao_charge_in_the_clean_stack": -0.91}], "new_bonds_angstrom": {"Ga16–O246": 1.81, "In27–O246": 2.08, "In37–O231": 2.24, "Zn48–O246": 1.94, "O214–O231": 1.45}, "broken_bonds_angstrom": {"Ga16–O231": 2.6, "In27–O231": 4.76, "Zn48–O214": 2.67}, "largest_move_of_a_host_atom_angstrom": {"within 5 Å": 2.81, "beyond": 0.15}, "included_correction_for_periodic_images_eV": 0.0, "near_atoms_angstrom": {"O246": [0.0, 0.0, 0.0], "Ga16": [-0.86, -1.45, 0.66], "Zn48": [1.85, -0.36, 0.46], "In27": [-0.25, 1.93, -0.75], "O125": [2.46, -0.54, -1.38], "O231": [1.37, -1.63, 1.97], "O225": [-2.16, 0.49, -1.9], "O128": [-1.43, -1.03, 2.34], "O214": [0.62, -2.61, 1.22], "O221": [0.28, 2.83, 1.28], "O62": [-2.07, -2.45, -0.26], "O232": [0.33, 1.45, -2.87], "O192": [1.92, 2.47, -0.83], "O121": [-2.07, 2.45, 0.48], "Zn47": [-0.84, -0.08, -3.23], "Zn58": [2.19, 2.37, 1.24], "Ga9": [-1.48, 2.13, 2.32], "O78": [3.16, 0.71, 1.33], "In37": [0.22, -0.63, 3.62], "O89": [-0.93, 3.79, -1.56], "Ga7": [1.8, -3.85, 0.32]}}, "change of HSE06's formation energy in a cell of twice the area, eV": 0.01, "higher_forms_without_the_electronic_search": {"r²SCAN": [{"eV_higher": 0.22, "net_spin_moment_mu_B": 0, "new_bonds_angstrom": {"Ga16–O246": 1.94, "In27–O246": 2.17, "In37–O231": 2.34, "Zn48–O114": 2.23, "Zn54–O108": 2.2, "Zn58–O231": 2.27, "O231–O246": 1.49}, "broken_bonds_angstrom": {"Ga16–O231": 2.54, "In27–O231": 2.94, "Zn50–O114": 2.61, "Zn54–O61": 2.6}}, {"eV_higher": 0.32, "net_spin_moment_mu_B": 0, "new_bonds_angstrom": {"Ga9–O246": 2.12, "In37–O246": 2.47, "Zn48–O246": 2.27, "Zn49–O61": 2.14, "Zn52–O188": 2.24, "Zn54–O108": 2.2, "O231–O246": 1.5}, "broken_bonds_angstrom": {"Zn48–O231": 2.55, "Zn54–O61": 2.71}}, {"eV_higher": 0.47, "net_spin_moment_mu_B": 0, "new_bonds_angstrom": {"Ga9–O246": 2.21, "Ga16–O68": 2.27, "Ga16–O246": 2.04, "O128–O246": 1.5}, "broken_bonds_angstrom": {"Ga7–O68": 2.59, "Ga16–O128": 2.62, "Zn60–O62": 2.66}}, {"eV_higher": 0.58, "net_spin_moment_mu_B": 0, "new_bonds_angstrom": {"Ga9–O246": 2.03, "In27–O246": 2.13, "Zn49–O61": 2.07, "Zn49–O202": 2.21, "Zn54–O108": 2.15, "O231–O246": 1.47}, "broken_bonds_angstrom": {"Ga20–O242": 2.77, "In27–O231": 2.64, "Zn49–O100": 3.11, "Zn49–O178": 2.66, "Zn54–O61": 2.99}}, {"eV_higher": 0.73, "net_spin_moment_mu_B": 0, "new_bonds_angstrom": {"Ga4–O246": 1.84, "Zn45–O246": 1.9, "O237–O246": 1.47}, "broken_bonds_angstrom": {"Ga4–O237": 2.57, "Zn45–O237": 2.8}}]}}, {"charge": "−1", "formation_energy_eV": {"HSE06": 3.64, "HISS": 4.21, "r²SCAN": 2.16}, "in_HSE06": {"net_spin_moment_mu_B": 1, "atoms": [{"atom": "O246", "bonds_angstrom": {"Ga16": 1.892, "In37": 2.198, "Ga9": 2.243, "In32": 2.262}, "bond_angles_degrees": [94.9, 96.4, 108.5, 111.8, 118.2, 128.9], "iao_charge": -0.78}, {"atom": "O128", "bonds_angstrom": {"Zn54": 2.064, "Ga14": 2.078, "In37": 2.359}, "bond_angles_degrees": [96.8, 110.5, 146.1], "iao_charge": -0.61, "iao_charge_in_the_clean_stack": -0.82}, {"atom": "Ga16", "bonds_angstrom": {"O231": 1.833, "O62": 1.836, "O246": 1.892, "O214": 1.931}, "bond_angles_degrees": [91.4, 100.3, 101.1, 115.1, 119.0, 125.1], "iao_charge": 0.98, "iao_charge_in_the_clean_stack": 0.98}, {"atom": "In28", "bonds_angstrom": {"O131": 1.994, "O136": 2.132, "O196": 2.145, "O207": 2.145, "O212": 2.307}, "iao_charge": 1.29, "iao_charge_in_the_clean_stack": 1.3}, {"atom": "O223", "bonds_angstrom": {"Si147": 1.626, "Zn41": 1.899}, "bond_angles_degrees": [102.8], "iao_charge": -1.07, "iao_charge_in_the_clean_stack": -1.01}, {"atom": "In32", "bonds_angstrom": {"O205": 2.019, "O79": 2.118, "O220": 2.213, "O237": 2.235, "O246": 2.262}, "iao_charge": 1.24, "iao_charge_in_the_clean_stack": 1.24}, {"atom": "In37", "bonds_angstrom": {"O70": 2.084, "O67": 2.105, "O246": 2.198, "O130": 2.26, "O128": 2.359}, "iao_charge": 1.21, "iao_charge_in_the_clean_stack": 1.23}, {"atom": "O188", "bonds_angstrom": {"Ga9": 1.852, "Zn52": 2.027, "In25": 2.142}, "bond_angles_degrees": [88.3, 93.9, 149.9], "iao_charge": -0.95, "iao_charge_in_the_clean_stack": -0.84}], "new_bonds_angstrom": {"Ga9–O246": 2.24, "Ga14–O128": 2.08, "Ga16–O246": 1.89, "In28–O212": 2.31, "In32–O246": 2.26, "In37–O130": 2.26, "In37–O246": 2.2, "Zn49–O61": 2.06, "Zn52–O188": 2.03, "Zn54–O128": 2.06}, "broken_bonds_angstrom": {"Ga16–O128": 2.54, "In28–O223": 2.86, "In32–O128": 3.57, "In37–O188": 2.79, "Zn49–O178": 2.59}, "largest_move_of_a_host_atom_angstrom": {"within 5 Å": 1.98, "beyond": 0.62}, "hirshfeld_spins": {"O128": 0.73, "O61": 0.12}, "hyperfine_couplings_MHz": [{"atom": "O128", "isotope": "O-17", "isotropic": -45.8, "principal_values": [-290.6, 75.6, 77.6]}, {"atom": "O61", "isotope": "O-17", "isotropic": -34.1, "principal_values": [-80.8, -11.1, -10.5]}, {"atom": "O214", "isotope": "O-17", "isotropic": -39.0, "principal_values": [-72.5, -22.3, -22.2]}, {"atom": "Zn54", "isotope": "Zn-67", "isotropic": -17.5, "principal_values": [-19.1, -18.3, -15.0]}], "localised_orbitals": [{"eV": 2.76, "spin": "down", "filling": 0.0, "share_on_the_near_atoms": 0.76, "largest_shares": {"O128": 0.64, "O61": 0.12}}], "included_correction_for_periodic_images_eV": -0.02, "near_atoms_angstrom": {"O231": [0.21, -0.04, -0.35], "Ga16": [-0.64, -1.36, 0.58], "Zn48": [1.98, -0.47, 0.41], "In27": [-0.14, 1.95, -0.73], "O246": [-1.21, -0.39, 2.11], "O214": [1.04, -2.08, 1.2], "O225": [-2.15, 0.51, -1.92], "O221": [0.43, 2.7, 1.3], "O62": [-1.96, -2.34, -0.25], "O125": [2.71, -0.52, -1.44], "O121": [-1.94, 2.4, 0.51], "Zn47": [-0.77, -0.02, -3.18], "O232": [0.42, 1.5, -2.88], "Ga9": [-1.28, 1.83, 2.41], "O192": [2.04, 2.58, -0.86], "Zn58": [2.36, 2.4, 1.16], "In37": [0.27, -1.24, 3.5], "O237": [-3.94, -0.15, 0.46], "O128": [-0.74, -3.09, 2.44], "O70": [2.02, -0.11, 3.51], "O188": [-0.34, 1.44, 3.96], "In32": [-3.4, -0.72, 2.55], "O79": [-3.16, 1.38, 2.63], "Zn54": [-2.29, -3.75, 1.26], "O205": [-3.67, -2.71, 2.33], "O67": [-0.72, -1.06, 5.35], "O130": [0.88, -3.16, 4.53], "In25": [-0.35, 3.47, 4.65], "Ga14": [-0.3, -4.49, 3.92], "Zn52": [-0.33, 0.85, 5.9], "O220": [-5.3, -0.24, 3.57], "O196": [4.04, 1.99, 4.72], "O136": [-4.56, 1.78, 5.89], "O212": [4.14, -0.13, 6.68], "O207": [2.67, 3.17, 7.01], "In28": [4.54, 2.13, 6.8], "Zn41": [5.22, 4.96, 4.46], "O223": [5.16, 4.89, 6.36], "Si147": [-5.14, -4.7, 6.79], "O131": [4.96, 2.49, 8.71]}}, "change of HSE06's formation energy in a cell of twice the area, eV": 0.18, "higher_forms_without_the_electronic_search": {"HSE06": [{"eV_higher": 0.03, "net_spin_moment_mu_B": 1, "new_bonds_angstrom": {"Ga9–O246": 1.96, "Ga16–O246": 1.96, "In37–O246": 2.26, "Zn52–O188": 2.18}}], "r²SCAN": [{"eV_higher": 0.07, "net_spin_moment_mu_B": 1, "new_bonds_angstrom": {"Ga9–O246": 1.97, "Ga16–O246": 1.97, "In37–O246": 2.32, "Zn52–O188": 2.14}}, {"eV_higher": 0.11, "net_spin_moment_mu_B": 1, "new_bonds_angstrom": {"Ga4–O225": 2.11, "Ga9–O246": 1.9, "Ga16–O246": 1.9, "In27–O246": 2.17, "In37–O214": 2.42, "In38–O231": 2.24, "Zn45–O140": 2.05, "Zn47–O231": 2.25, "Zn52–O188": 2.23, "Zn54–O128": 2.25}, "broken_bonds_angstrom": {"Ga4–O79": 3.27, "In27–O225": 2.87, "In27–O231": 2.5, "In37–O188": 2.73, "Zn51–O201": 2.59}}, {"eV_higher": 0.18, "net_spin_moment_mu_B": 1, "new_bonds_angstrom": {"Ga9–O231": 2.05, "Ga16–O246": 1.94, "In27–O246": 2.19, "In37–O231": 2.4, "Zn47–O246": 2.1, "Zn51–O225": 2.24, "Zn52–O188": 2.17}, "broken_bonds_angstrom": {"In27–O225": 3.41, "In27–O231": 2.55, "Zn51–O201": 2.97}}, {"eV_higher": 0.25, "net_spin_moment_mu_B": 1, "new_bonds_angstrom": {"Ga16–O246": 1.99, "In27–O246": 2.11, "In38–O231": 2.27, "Zn47–O231": 2.14, "Zn48–O246": 2.05}, "broken_bonds_angstrom": {"In27–O231": 2.84, "Zn48–O231": 2.6}}]}}, {"charge": "−2", "formation_energy_eV": {"HSE06": 4.94, "HISS": 5.99, "r²SCAN": 2.71}, "in_HSE06": {"net_spin_moment_mu_B": 0, "atoms": [{"atom": "O246", "bonds_angstrom": {"Ga16": 1.915, "Ga9": 2.06, "In37": 2.272, "In32": 2.286}, "bond_angles_degrees": [91.0, 98.3, 109.5, 111.4, 112.9, 134.1], "iao_charge": -0.77}, {"atom": "Ga16", "bonds_angstrom": {"O62": 1.834, "O231": 1.852, "O214": 1.907, "O246": 1.915}, "bond_angles_degrees": [90.4, 98.2, 104.5, 114.0, 116.9, 127.2], "iao_charge": 0.98, "iao_charge_in_the_clean_stack": 0.98}, {"atom": "O128", "bonds_angstrom": {"Ga14": 1.915, "Zn54": 1.997, "In37": 2.113}, "bond_angles_degrees": [101.6, 103.6, 154.2], "iao_charge": -0.97, "iao_charge_in_the_clean_stack": -0.82}, {"atom": "In28", "bonds_angstrom": {"O131": 2.007, "O136": 2.131, "O196": 2.144, "O207": 2.146, "O212": 2.253}, "iao_charge": 1.28, "iao_charge_in_the_clean_stack": 1.3}, {"atom": "O223", "bonds_angstrom": {"Si147": 1.627, "Zn41": 1.905}, "bond_angles_degrees": [101.7], "iao_charge": -1.08, "iao_charge_in_the_clean_stack": -1.01}, {"atom": "In32", "bonds_angstrom": {"O205": 2.022, "O79": 2.132, "O220": 2.22, "O237": 2.242, "O246": 2.286}, "iao_charge": 1.24, "iao_charge_in_the_clean_stack": 1.24}, {"atom": "In37", "bonds_angstrom": {"O70": 2.089, "O128": 2.113, "O67": 2.157, "O130": 2.232, "O246": 2.272}, "iao_charge": 1.21, "iao_charge_in_the_clean_stack": 1.23}, {"atom": "O188", "bonds_angstrom": {"Ga9": 1.867, "Zn52": 1.988, "In25": 2.143}, "bond_angles_degrees": [91.8, 96.5, 144.3], "iao_charge": -0.95, "iao_charge_in_the_clean_stack": -0.84}], "new_bonds_angstrom": {"Ga9–O246": 2.06, "Ga14–O128": 1.92, "Ga16–O246": 1.92, "In28–O212": 2.25, "In32–O246": 2.29, "In37–O130": 2.23, "In37–O246": 2.27, "Zn49–O61": 1.95, "Zn49–O202": 2.07, "Zn52–O188": 1.99, "Zn54–O128": 2.0}, "broken_bonds_angstrom": {"Ga16–O128": 2.61, "In28–O223": 2.94, "In32–O128": 3.37, "In37–O188": 2.96, "Zn49–O100": 3.0, "Zn49–O178": 3.03}, "largest_move_of_a_host_atom_angstrom": {"within 5 Å": 1.86, "beyond": 0.91}, "included_correction_for_periodic_images_eV": 0.05, "near_atoms_angstrom": {"O231": [0.22, -0.05, -0.4], "Ga16": [-0.58, -1.39, 0.6], "In27": [-0.19, 1.93, -0.76], "Zn48": [2.02, -0.45, 0.36], "O246": [-1.15, -0.31, 2.08], "O214": [1.13, -2.04, 1.12], "O225": [-2.12, 0.53, -1.91], "O221": [0.43, 2.64, 1.28], "O62": [-1.93, -2.33, -0.2], "O125": [2.73, -0.54, -1.5], "O121": [-1.97, 2.48, 0.47], "Ga9": [-1.17, 1.71, 2.46], "Zn47": [-0.78, -0.03, -3.2], "O232": [0.41, 1.49, -2.94], "O192": [2.0, 2.58, -0.89], "Zn58": [2.37, 2.42, 1.11], "In37": [0.29, -1.4, 3.47], "O237": [-3.92, -0.13, 0.48], "O70": [1.97, -0.16, 3.47], "O128": [-0.83, -2.99, 2.65], "In32": [-3.34, -0.76, 2.55], "O188": [-0.21, 1.47, 4.04], "O79": [-3.1, 1.36, 2.66], "Zn54": [-2.2, -3.79, 1.44], "O205": [-3.7, -2.74, 2.34], "O67": [-0.72, -1.07, 5.35], "O130": [0.91, -3.23, 4.59], "In25": [-0.25, 3.52, 4.66], "Ga14": [-0.4, -4.42, 3.85], "Zn52": [-0.33, 0.83, 5.92], "O220": [-5.28, -0.3, 3.54], "O196": [3.99, 1.86, 4.68], "O136": [-4.59, 1.82, 5.82], "O212": [4.15, -0.18, 6.69], "O207": [2.69, 3.14, 7.04], "In28": [4.51, 2.04, 6.75], "Zn41": [5.19, 4.98, 4.47], "O223": [5.1, 4.89, 6.37], "Si147": [-5.16, -4.72, 6.8], "O131": [5.0, 2.43, 8.66]}}, "change of HSE06's formation energy in a cell of twice the area, eV": 0.46}], "agreement_of_the_functionals": {"formation_energies_of_one_sign": "3 of 5"}, "run_times": ["r²SCAN relaxation in our DFT code, 40 runs (245 to 246 atoms): 102 to 1,642 s each on 16 vCPUs (AMD EPYC, AMD EPYC 9755, Intel Xeon, Intel Xeon 6975P-C).", "search of the defect's forms with the learned potential PET-MAD, 2 runs (246 atoms): 265 to 468 s each on 16 vCPUs (AMD EPYC, Intel Xeon).", "r²SCAN single point with a search for lower states in our DFT code, 8 runs (245 to 246 atoms): 126 to 364 s each on 16 vCPUs (AMD EPYC, AMD EPYC 9755, Intel Xeon, Intel Xeon 6975P-C).", "r²SCAN rough single points on the proposed forms in our DFT code, 8 runs (246 atoms): 99 to 215 s each on 16 vCPUs (AMD EPYC, Intel Xeon).", "relaxations with a learned potential, and not DFT, 10 runs (246 atoms): 6 to 21 s each on one shared H100.", "HSE06 relaxation in our DFT code (245 atoms): 22 s on one H200.", "HSE06 single point with a search for lower states in our DFT code (245 atoms): 39 s on one H200.", "HSE06 relaxation in our DFT code, 8 runs (246 atoms): 411 to 1,779 s each on 16 vCPUs (AMD EPYC, Intel Xeon, Intel Xeon 6975P-C).", "HSE06 single point with a search for lower states in our DFT code, 8 runs (246 atoms): 36 to 74 s each on one H100.", "HISS single point with a search for lower states in our DFT code, 5 runs (246 atoms): 53 to 67 s each on one H100.", "HISS single point with a search for lower states in our DFT code (245 atoms): 61 s on one H200.", "TASK single point with a search for lower states in our DFT code, 5 runs (246 atoms): 12 to 18 s each on one H100.", "TASK single point with a search for lower states in our DFT code (245 atoms): 119 s on 16 vCPUs (AMD EPYC).", "r²SCAN relaxation in our DFT code (245 atoms): 13 s on one H100.", "HSE06 relaxation in our DFT code, 6 runs (490 to 491 atoms): 27 to 129 s each on one H100."]}